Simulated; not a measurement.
{"formula": "Cu5As", "space_group": "P-62m", "property": "Bader charges", "method": {"name": "r²SCAN, with Bader's analysis of the density", "program": "our DFT code", "known_error": "In our tests on over 100 crystals, our DFT code's and VASP's mean charges of an element differed by 0.01 e in the median, and by about 0.3 e at most, in perchlorates, where our DFT code's match a calculation with all the electrons."}, "notes": ["Sites are numbered by element in the order of the structure's list, and are given only where an element's atoms differ by 0.05 e or more.", "A Bader charge is not an oxidation state: in a salt it's usually smaller, and in an alloy it also counts how the atoms share the space.", "Our own script averages the atoms' charges, and gives any maximum of the density on a bond between two like atoms of a non-metal or metalloid to those atoms.", "Electrons between the atoms, as in an electride, count as an atom's unless the density has a maximum there."], "caution": "The crystal's structure or ground state is in some doubt; see the notes after the results.", "structure": {"cell": {"a": 4.532, "c": 4.143}, "sites": [["Cu", "2c", "1/3", "2/3", 0], ["Cu", "3g", 0.3372, 0, 0.5], ["As", "1a", 0, 0, 0]], "relaxed_in": "r²SCAN", "starting_structure": "a calculated one from the Alexandria database"}, "values": {"mean_charges_e": {"Cu": 0.08, "As": -0.38}, "charges_of_unlike_sites_e": {"Cu1": 0.11, "Cu2": 0.06}, "mean_basin_volumes_Å3": {"Cu": 11.5, "As": 16.1}}, "ground_state": {"method": "r²SCAN", "program": "our DFT code", "energy_above_hull_meV_per_atom": 47, "magnetic_order": "none"}, "notes_on_the_results": {"notes": ["The remaining notes are on the crystal's structure and ground state.", "Another structure of this formula, one from Alexandria in space group Cmmm, lies 13 meV per atom below the crystal."]}, "run_times": {"this_property": ["Our DFT code, r²SCAN single point with Bader charges (6 atoms, 1,452 k-points): 25 s on 4 vCPUs (Intel Xeon)."]}}